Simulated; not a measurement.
{"series": "Tl on Zn in ZnO", "what_changes": "the dopant's concentration, and with it the shape of its ordered array", "about": "These values are gathered from the members' own records, and the series may have further members that aren't given here. A pair of members is compared in the methods that have both. The methods disagree on it if two put it in opposite orders, each by more than any stated margin, and it's otherwise too close to tell if one is within that margin. Signs are counted likewise. A percentage is null where the mean size is within the margin. Agreement between methods doesn't show that they're right.", "quantities": [{"quantity": "the gap between the cell's own filled and empty bands, at the undoped lattice, in eV", "methods_and_checks": ["Plane-wave PAW calculations in VASP 6.6.1 (our patched build) of ordered supercells with the undoped lattice, on r²SCAN's structures (with rVV10 in a layered host), with no spin–orbit coupling. Our own script unfolds their bands onto the host's. It's over the k-points that were run, and counts the dopant's own bands. It's negative where they overlap, and isn't given where the carriers are clearly free or a band is partly filled."], "members": [{"member": "1.39% of the Zn sites (5.9×10²⁰ cm⁻³)", "note": "In r²SCAN, TASK and LAK it has a moment. In r²SCAN, TASK and LAK its carriers are neither clearly free nor clearly bound. In r²SCAN, TASK and LAK a band edge isn't well defined.", "TASK": 0.126, "LAK": -0.199}, {"member": "2.78% of the Zn sites (1.2×10²¹ cm⁻³)", "note": "In HSE06, TASK and LAK it has a moment. In HSE06, r²SCAN, TASK and LAK its carriers are neither clearly free nor clearly bound. In HSE06, r²SCAN, TASK and LAK a band edge isn't well defined.", "HSE06": 0.009, "TASK": -0.106}, {"member": "6.25% of the Zn sites (2.6×10²¹ cm⁻³)", "note": "In HSE06 it has a moment. In HSE06 and TASK its carriers are neither clearly free nor clearly bound. In HSE06 and TASK a band edge isn't well defined."}]}, {"quantity": "the lattice's mean linear strain over the dopants' density, in Å³", "methods_and_checks": ["r²SCAN in VASP 6.6.1 (our patched build): the stress of an ordered supercell, relaxed at the undoped lattice, over the host's stiffness. Against measured lattices, for 17 dopants in Si, Ge, diamond, GaAs, GaSb and two oxides, the median error in the strain over the dopants' density was 0.25 Å³, or 9%, with every sign right, which passed our check. In those oxides, Nb's in SrTiO₃ was 1% too large, and Sn's in In₂O₃ 37% too small. It has no layered host."], "members": [{"member": "1.39% of the Zn sites (5.9×10²⁰ cm⁻³)", "note": "In r²SCAN, TASK and LAK it has a moment. In r²SCAN, TASK and LAK its carriers are neither clearly free nor clearly bound. In r²SCAN, TASK and LAK a band edge isn't well defined.", "r²SCAN": 3.98}, {"member": "2.78% of the Zn sites (1.2×10²¹ cm⁻³)", "note": "In HSE06, TASK and LAK it has a moment. In HSE06, r²SCAN, TASK and LAK its carriers are neither clearly free nor clearly bound. In HSE06, r²SCAN, TASK and LAK a band edge isn't well defined.", "r²SCAN": 4.02}, {"member": "6.25% of the Zn sites (2.6×10²¹ cm⁻³)", "note": "In HSE06 it has a moment. In HSE06 and TASK its carriers are neither clearly free nor clearly bound. In HSE06 and TASK a band edge isn't well defined.", "r²SCAN": 4.06}]}]}